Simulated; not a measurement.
{"formula": "Ca7Sn2GeN2", "space_group": "Cmmm", "property": "optical response and colour of a metal", "method": {"name": "r²SCAN", "program": "dft", "known_error": "In our tests on 21 metals, its reflectance near 633 nm missed the measured one by 4 percentage points in the median, but by 19 to 28 in copper, TiN and AuAl₂, and in an earlier test by 38 in VN."}, "notes": ["The spectrum is that of independent particles, without local fields or spin–orbit coupling. The free electrons' damping isn't calculated, but taken as 0.1 eV. The transitions between bands are smeared by 0.1 eV, and their lifetimes, which would smooth peaks and dips, are left out.", "A reflectance is a flat surface's at normal incidence, and the colour is that of its mirror reflection in daylight. They and ε are means over polarisations. The film is free-standing and has that mean ε, and the sunlight is AM1.5G. The sphere is far smaller than the wavelength, and a value for a range is a mean over photon energy. The dip is the lowest clear local minimum from 390 to 750 nm, and its place is only rough."], "caution": "Some of these results are doubtful; see the notes after them.", "values": {"unscreened_plasma_energy_of_free_electrons_eV": null, "polarisation_of_plasmon_and_onset": "none, as they are those of the mean ε", "lowest_plasmon_eV": null, "interband_onset_eV": null, "reflectance_percent": {"450 nm": 41, "550 nm": 39, "633 nm": 38, "650 nm": 37}, "permittivity_at_633_nm": {"ε1": 11, "ε2": 10}, "dip_in_reflectance": {"wavelength_nm": 700, "reflectance_percent": 35}, "interband_ε2": {"0.5 eV": 14, "0.75 eV": 4.2, "1 eV": 4.8, "1.25 eV": 6.7, "1.5 eV": 15, "2 eV": 11, "3 eV": 12, "5 eV": 5.3}, "colour_CIELAB": {"L*": 69, "a*": 1, "b*": -1, "C*": 2}, "sunlight_absorbed_by_an_opaque_piece_percent": 62, "daylight_through_a_10_nm_film_percent": 34, "width_of_hyperbolic_range_eV": 0.0, "absorption_of_a_small_sphere_in_water_um2_per_um3": {"400 to 700 nm": 12, "700 to 1350 nm": 3.6}, "mean_interband_ε2_from_800_to_2500_nm": 7.6}, "structure": {"cell": {"a": 4.789, "b": 23.941, "c": 4.895}, "sites": [["Ca", "2a", 0, 0, 0], ["Ca", "4i", 0, 0.1967, 0], ["Ca", "4i", 0, 0.4052, 0], ["Ca", "4j", 0, 0.091, 0.5], ["Sn", "4j", 0, 0.2917, 0.5], ["Ge", "2c", 0.5, 0, 0.5], ["N", "4i", 0, 0.1018, 0]], "relaxed_in": "r²SCAN", "starting_structure": "a calculated one from the Open Quantum Materials Database"}, "ground_state": {"method": "r²SCAN", "program": "dft", "energy_above_hull_meV_per_atom": 0, "magnetic_order": "none"}, "notes_on_the_results": {"notes": ["In this method it is a semimetal, whose few free carriers depend on how the Fermi level is smeared. Their plasma energy comes out about 1.4 eV (1.8 along a, 0.5 along b and 1.4 along c), which is too rough to count as a value, and the plasmon gets none either.", "Up to 8 eV, the mean ε₂ of the transitions between bands has local peaks of 15 at 0.5 eV, 14 at 1.5 eV, 13 at 2.2 eV and 12 at 3.6 eV. It is already over 1 at 0.3 eV, the lowest energy that is looked at, so no onset is given.", "At 633 nm, depending on the polarisation, it reflects 41% along a, 40% along b and 33% along c, a contrast of 8 points.", "The absorption of a small sphere of it in water has no strong, clear peak between 0.5 and 5 eV, but rises to 97 μm² per μm³ by 5 eV. The sphere's plasmon needs ε₁ near −3.5 and a small ε₂.", "From 3.56 eV to 4.49 eV, ε₁ is negative for one polarisation and positive for another, and that is the widest of several such stretches. But to count as hyperbolic it has to be larger in size than ε₂ in both, and no such range is 0.05 eV wide. Within that stretch it comes nearest at 3.90 eV, where ε is −2.4 + 9.6i along a, 4.0 + 15i along b and 1.4 + 11i along c."]}, "run_times": {"this_property": ["r²SCAN single point with independent-particle optics (12 atoms, 270 k-points, 135-point k-mesh for the optics, 176 bands, k·p interpolation between the k-points): 1.9 min on 4 vCPUs (AMD EPYC)."]}}